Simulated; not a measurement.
{"formula": "CaBi2O(BO3)2", "space_group": "Pnma", "property": "spin–orbit splittings at the band edges", "method": {"name": "r²SCAN with spin–orbit coupling", "program": "dft", "known_error": "In our tests on 11 semiconductors with no atom heavier than tellurium, r²SCAN's split-off energies were typically 5% under the measured ones (in Carrier and Wei, arXiv:cond-mat/0403409), while its gaps are usually too narrow, and its spin splittings have had only one test against measurement (Sakano et al., arXiv:1205.3005)."}, "notes": ["The bands, and so the gap, were made self-consistent with spin–orbit coupling, with no atom moved.", "The crystal has an inversion, which with time reversal keeps every level twofold, so no band's spins are split.", "The remaining notes are on the crystal's structure and ground state.", "Without spin–orbit coupling, a wide gap in r²SCAN+rVV10 of an oxide of Bi is typically within about 10% of the measured edge of absorption.", "With spin–orbit coupling a gap in r²SCAN+rVV10 is usually too narrow, so it needn't be nearer the real one than the gap without."], "caution": "The crystal's structure or ground state is in some doubt; see the notes after the results.", "structure": {"cell": {"a": 8.856, "b": 12.453, "c": 5.443}, "sites": [["Ca", "4c", 0.168, 0.25, 0.0462], ["Bi", "8d", 0.1711, 0.589, 0.0611], ["B", "8d", 0.017, 0.1191, 0.5106], ["O", "4c", 0.366, 0.25, 0.4682], ["O", "8d", 0.0933, 0.1094, 0.2952], ["O", "8d", 0.1028, 0.1212, 0.7259], ["O", "8d", 0.1366, 0.6219, 0.4636]], "relaxed_in": "r²SCAN+rVV10", "starting_structure": "a calculated one from the Materials Project"}, "values": {"r²SCAN_gap_without_the_coupling_eV": 3.77, "r²SCAN_gap_with_the_coupling_eV": 3.21, "valence_top_at": "Γ", "conduction_bottom_at": "Γ", "valence_spin_splitting_meV": 0, "valence_spin_splitting_coefficient_α_eV_Å": 0, "conduction_spin_splitting_meV": 0, "conduction_spin_splitting_coefficient_α_eV_Å": 0}, "ground_state": {"method": "r²SCAN+rVV10", "program": "dft", "energy_above_hull_meV_per_atom": 0, "magnetic_order": "none"}, "notes_on_the_results": {"notes": ["Without the coupling, neither edge is a threefold level that lies clear of the other bands, so no split-off energy is given.", "The remaining notes are on the crystal's structure and ground state.", "The ground state's band edges weren't searched for again with spin–orbit coupling, so its gap with that may be too wide."]}, "run_times": {"this_property": ["r²SCAN single point, 2 runs (48 atoms): 30 s (24 k-points) and 41 s (60 k-points) on 4 vCPUs (Intel Xeon 6975P-C).", "r²SCAN single point with band energies, 2 runs (48 atoms, 24 k-points): 27 s (bands at 4 k-points) and 75 s (bands at 42 k-points) on 4 vCPUs (Intel Xeon).", "r²SCAN+SOC single point with band energies (48 atoms, 24 k-points, with a search for the band edges over many further k-points): 48 s on 16 vCPUs (AMD EPYC).", "Together these used 24 vCPU-minutes."]}}